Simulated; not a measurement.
{"formula": "K2NaRhF6", "space_group": "Fm-3m", "property": "infrared spectrum", "method": {"name": "r²SCAN, from the harmonic vibrations at Γ and the Born charges", "program": "dft", "known_error": "In our tests of r²SCAN on 200 measured infrared and Raman lines of 41 crystals, half of the frequencies were within 1.6% and nine in ten within 7%, soft ones worst, but no intensity was compared with a measurement."}, "notes": ["By symmetry, the optical modes are A1g + Eg + 2T2g, seen in Raman spectra alone; 4T1u, seen in infrared spectra alone; and T1g + T2u, seen in neither.", "Only a few kinds of bond are examined in naming a mode's motion, so it may also stretch others.", "The lines are at their harmonic, transverse frequencies, and a negative one is imaginary. Stability away from Γ wasn't calculated. Intensities are areas, averaged over directions and for a mole of the formula as it's written. A relative one has the largest as 100, and is null where symmetry forbids the line. Only the main shares of the kinetic energy are given.", "The remaining notes are on the crystal's structure and ground state.", "In our tests on compounds of Rh, Ir, Pd, Pt or Au with oxygen or a halogen, the gap in r²SCAN was typically 30 to 50% narrower than HSE06's, which may itself be too wide."], "caution": "Some of these results are doubtful; see the notes after them.", "values": {"infrared_active_lines": 4, "strongest_line_cm-1": null, "as_calculated_for_the_unstable_structure": {"strongest_line_cm-1": 541, "its_intensity_km_per_mol": 1111, "total_intensity_km_per_mol": 1666, "highest_polar_longitudinal_frequency_cm-1": 597, "lines": [{"frequency_cm-1": -48, "symmetry": "T1g", "relative_intensity": null, "raman_active": false, "kinetic_energy": "F 100%", "motion": "turns RhF₆ groups"}, {"frequency_cm-1": 97, "symmetry": "T1u", "relative_intensity": 29, "raman_active": false, "kinetic_energy": "K 75%"}, {"frequency_cm-1": 104, "symmetry": "T2g", "relative_intensity": null, "raman_active": true, "kinetic_energy": "K 98%"}, {"frequency_cm-1": 203, "symmetry": "T2g", "relative_intensity": null, "raman_active": true, "kinetic_energy": "F 98%", "motion": "bends RhF₆ groups"}, {"frequency_cm-1": 203, "symmetry": "T2u", "relative_intensity": null, "raman_active": false, "kinetic_energy": "F 100%", "motion": "bends RhF₆ groups"}, {"frequency_cm-1": 234, "symmetry": "T1u", "relative_intensity": 20, "raman_active": false, "kinetic_energy": "F 49%, Na 48%"}, {"frequency_cm-1": 289, "symmetry": "T1u", "relative_intensity": 0, "raman_active": false, "kinetic_energy": "Na 43%, F 29%, Rh 28%"}, {"frequency_cm-1": 522, "symmetry": "Eg", "relative_intensity": null, "raman_active": true, "kinetic_energy": "F 100%", "motion": "stretches Rh–F antisymmetrically"}, {"frequency_cm-1": 541, "symmetry": "T1u", "relative_intensity": 100, "raman_active": false, "kinetic_energy": "F 72%, Rh 27%", "motion": "stretches Rh–F antisymmetrically"}, {"frequency_cm-1": 572, "symmetry": "A1g", "relative_intensity": null, "raman_active": true, "kinetic_energy": "F 100%", "motion": "stretches Rh–F symmetrically"}]}}, "structure": {"cell": {"a": 8.329}, "sites": [["K", "8c", 0.25, 0.25, 0.25], ["Na", "4a", 0, 0, 0], ["Rh", "4b", 0.5, 0.5, 0.5], ["F", "24e", 0.2626, 0, 0]], "relaxed_in": "r²SCAN", "starting_structure": "a measured one from the Crystallography Open Database"}, "ground_state": {"method": "r²SCAN", "program": "dft", "energy_above_hull_meV_per_atom": 0, "magnetic_order": "none"}, "notes_on_the_results": {"notes": ["No line or strength counts as a value, since the structure is unstable.", "The Born charges, as means over directions and each element's atoms, are 1.18 for K, 1.23 for Na, 2.35 for Rh and −0.99 for F. A line's dipole needn't follow from the mean Born charges, since their principal values run from −1.65 to −0.66 for F. A flat surface's strongest phonon polariton, at which the permittivity is −1, lies at 579 cm⁻¹.", "An imaginary frequency means that in r²SCAN the crystal would distort along that vibration. Moving the atoms along the vibration at 48i cm⁻¹ would lower the space group to I4/m, R-3 or C2/m, or further, depending on how its components are combined."]}, "run_times": {"this_property": ["r²SCAN DFPT Γ-point phonons, permittivity and Born charges with their ground state (10 atoms, 5×5×5 k-mesh, further k-points of its own for the field's response): 18 s on 16 vCPUs (AMD EPYC)."]}}